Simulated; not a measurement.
{"formula": "TlSbP2Se6", "space_group": "P2_1", "property": "effective masses", "method": {"name": "r²SCAN+rVV10 without spin–orbit coupling or phonons, as the bare bands' conductivity masses, averaged over each edge's carriers at 300 K", "program": "The DFT code and BoltzTraP2 26.3.1", "known_error": "In our tests against HSE06 with spin–orbit coupling, r²SCAN's mean masses were 8% off for the electrons of 12 semiconductors and 13% off for the holes of nine, which were mostly too light."}, "notes": ["A carrier's mass is the harmonic mean over directions.", "The distance to the next band is the least at one k-point, among the states within 0.1 eV of the edge.", "Spin–orbit coupling on its heavy atoms can change the masses markedly.", "Coordinates of k are in the reciprocal axes of the conventional cell.", "The remaining notes are on the crystal's structure and ground state.", "The gap in r²SCAN+rVV10 is typically 20 to 30% too narrow, by our tests."], "values": {"electron_mass_mₑ": 1.1, "electron_masses_by_direction_mₑ": {"at 11° from [10−1]": 0.61, "at 10° from [101]": 1.4, "along b": 2.3}, "electron_density_of_states_mass_mₑ": 2.3, "effective_density_of_conduction_states_at_300_K_per_cm3": 8.9e+19, "conduction_bottom_at": "near k = (0.42, 0, 0.31)", "distance_to_the_next_conduction_band_eV": 0.0, "hole_mass_mₑ": 1.5, "hole_masses_by_direction_mₑ": {"normal to the bc plane": 1.1, "along b": 1.4, "along c": 3.0}, "hole_density_of_states_mass_mₑ": 2.0, "effective_density_of_valence_states_at_300_K_per_cm3": 7.2e+19, "valence_top_at": "zone-boundary point k = (0.5, 0, 0)", "distance_to_the_next_valence_band_eV": 0.09}, "structure": {"cell": {"a": 6.867, "b": 7.917, "c": 9.946, "beta": 90.57}, "sites": [["Tl", "2a", 0.1873, 0, 0.0028], ["Sb", "2a", 0.3176, 0.7172, 0.4847], ["P", "2a", 0.1943, 0.2945, 0.3213], ["P", "2a", 0.3017, 0.5068, 0.1902], ["Se", "2a", 0.0768, 0.7011, 0.7634], ["Se", "2a", 0.086, 0.7041, 0.2254], ["Se", "2a", 0.1533, 0.4147, 0.5238], ["Se", "2a", 0.3394, 0.4115, 0.9924], ["Se", "2a", 0.4214, 0.0967, 0.3208], ["Se", "2a", 0.4315, 0.0873, 0.6967]], "relaxed_in": "r²SCAN+rVV10", "starting_structure": "a calculated one from the Materials Project"}, "ground_state": {"method": "r²SCAN+rVV10", "program": "dft", "energy_above_hull_meV_per_atom": 0, "magnetic_order": "none"}, "run_times": {"this_property": ["r²SCAN+rVV10 single point with band energies, 6 runs (20 atoms, 24 k-points): from 20 s (bands at 33 k-points) to 1.8 min (bands at 245 k-points) on 16 vCPUs, summing to 8.4 min.", "BoltzTraP2, band interpolation and Boltzmann transport (20 atoms, 7 bands, 669 irreducible k-points): 13 s on 4 vCPUs (AMD EPYC).", "Together these used 2.2 vCPU-hours."]}}